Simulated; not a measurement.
{"formula": "Ag3RhF8", "space_group": "C222", "property": "lattice thermal conductivity", "of": {"temperature_K": 300}, "method": {"name": "harmonic phonons by finite displacements in r²SCAN", "program": "Our DFT code for the forces and phonopy 4.13 for the interpolation, with our own scripts for the force constants and sums", "known_error": "In our tests of r²SCAN, 11 of 136 crystals with a measured structure had an imaginary mode, and in 7 crystals whose lowest mode was at 20i to 73i cm⁻¹, VASP's lay within 9 cm⁻¹ of it."}, "notes": ["Its magnetic state has less symmetry than its space group, as has any distortion that comes with it, which can split modes, and where it makes two kinds of one named point, the softer is listed.", "The electrons are smeared by 0.15 eV, which weakens any anomaly that comes from the Fermi surface.", "The k-points can move a metal's low modes far: in our tests a denser mesh raised one by half in one metal, and made a large imaginary one real in another.", "The spectrum is that of this magnetic state, and weak moments that the real metal lacks could hide an instability.", "Wavevectors q are in the reciprocal axes of the conventional cell. After ≡ comes the shortest equivalent one.", "The remaining notes are on the crystal's structure and ground state.", "Without a U, r²SCAN can turn an insulating oxide or halide with moments into a metal.", "r²SCAN can give a metal moments that are too large, or that the real one lacks, and can choose the wrong order."], "caution": "The crystal's structure or ground state is in some doubt; see the notes after the results.", "structure": {"cell": {"a": 5.537, "b": 10.596, "c": 6.777}, "sites": [["Ag", "2a", 0, 0, 0], ["Ag", "4k", 0.25, 0.25, 0.7527], ["Rh", "2d", 0, 0, 0.5], ["F", "4g", 0, 0.1983, 0], ["F", "4h", 0, 0.1849, 0.5], ["F", "8l", 0.2356, 0.0053, 0.7112]], "relaxed_in": "r²SCAN", "starting_structure": "a calculated one from the Alexandria database"}, "values": {"conductivity_W_per_m_K": null}, "ground_state": {"method": "r²SCAN", "program": "our DFT code", "energy_above_hull_meV_per_atom": 42, "magnetic_order": "antiferromagnetic", "kind_of_order_is_decided_in_this_method": false}, "notes_on_the_results": {"notes": ["No conductivity was calculated, since the Boltzmann equation needs every phonon to be real.", "There are imaginary modes at 1 of the 8 wavevectors that were calculated. The lowest calculated mode is 20i cm⁻¹ at the zone-boundary point q = (1, 0, 0) ≡ (0, 1, 0). It has 78% of its kinetic energy on Ag and 22% on F. Ag moves furthest. So in r²SCAN the crystal would distort at 0 K, but that functional can invent such a mode in a magnetic metal. In our test it gave a stable ferromagnet (hcp Co) a mode of about 250i cm⁻¹ in two codes, where PBEsol has a real one at 266 cm⁻¹.", "The remaining notes are on the crystal's structure and ground state.", "The magnetic order is undecided, since the lowest states are too close to rank with confidence.", "In its magnetic order, a distortion strains the crystal by up to 0.9% and shifts atoms by up to 0.05 Å, which is averaged out in the structure that is given."]}, "run_times": {"this_property": ["Our DFT code, r²SCAN single point, 193 runs (spin-polarised): from 76 s (24 atoms, 192 k-points) to 6.3 min (24 atoms, 480 k-points) on 16 vCPUs (AMD EPYC), summing to 12 h.", "Our DFT code, r²SCAN single point, 95 runs (48 atoms, 240 k-points, spin-polarised): 4.8 to 20 min each on 32 vCPUs, summing to 9.3 h.", "phonopy, phonon spectrum and thermal properties from given force constants (12 atoms): 2 s on 4 vCPUs (AMD EPYC).", "phonopy, phonon density of states from given force constants (12 atoms): 2 s on 4 vCPUs (AMD EPYC).", "Together these used 485 vCPU-hours."]}}